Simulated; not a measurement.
{"formula": "Sr2As6O11", "space_group": "P1", "property": "Seebeck coefficient against doping and temperature", "of": {"carriers": "holes"}, "method": {"name": "Boltzmann equation at a constant relaxation time, on r²SCAN's bands with spin–orbit coupling", "program": "The DFT code and BoltzTraP2 26.3.1", "known_error": "In our only tests with gaps over 1 eV in r²SCAN, on three oxides and TiCoSb, whose gaps reach 2.2 eV, it fell short of all 14 measured coefficients, typically by a third. Our checks add no k-points between the lines that a note describes, so a value can occasionally be off by several times what they show, above all where many bands cross near an edge, as in a supercell."}, "notes": ["Each mass is that of one parabolic band with as many holes and the same conductivity or Seebeck coefficient.", "The values without an axis are for grains of all orientations side by side. In so low a symmetry the axes are the conductivity's principal ones, which are found anew at each doping and temperature.", "While one sign of carrier conducts, the coefficient depends on how the relaxation time changes with energy, and not on its length. The second set of values has scattering in proportion to the density of states, which in doped crystals missed measurements by more, nearly always falling short, and sometimes had the wrong sign.", "The highest power factor is sought among the dopings of 10¹⁷ to 10²¹ per cm³ that give the coefficient the carriers' own sign, and leave the Fermi level within 0.5 eV of the gap.", "Doping only moves the Fermi level in the static crystal's bands, which is crude at 10²¹ per cm³. Phonon drag and polarons are left out, and whether the crystal can be so doped or so heated isn't calculated.", "The remaining notes are on the crystal's structure and ground state.", "The gap in r²SCAN is typically 20 to 30% too narrow, by our tests."], "structure": {"cell": {"a": 5.206, "b": 6.895, "c": 8.998, "alpha": 70.06, "beta": 84.93, "gamma": 82.23}, "sites": [["Sr", "1a", 0, 0, 0], ["Sr", "1a", 0.4536, 0.6241, 0.8458], ["As", "1a", 0.0386, 0.9151, 0.5452], ["As", "1a", 0.4752, 0.7053, 0.3458], ["As", "1a", 0.4963, 0.1886, 0.2569], ["As", "1a", 0.5069, 0.1588, 0.7162], ["As", "1a", 0.9704, 0.4447, 0.1708], ["As", "1a", 0.979, 0.4305, 0.6253], ["O", "1a", 0.0127, 0.6357, 0.9973], ["O", "1a", 0.1131, 0.9737, 0.7042], ["O", "1a", 0.2036, 0.7481, 0.2474], ["O", "1a", 0.2275, 0.2472, 0.1308], ["O", "1a", 0.233, 0.3357, 0.7656], ["O", "1a", 0.3563, 0.773, 0.5235], ["O", "1a", 0.5166, 0.9645, 0.893], ["O", "1a", 0.6258, 0.9482, 0.2361], ["O", "1a", 0.7089, 0.3353, 0.1018], ["O", "1a", 0.7331, 0.3168, 0.7689], ["O", "1a", 0.8899, 0.6741, 0.6577]], "relaxed_in": "r²SCAN", "starting_structure": "a guess, made by putting other elements into another crystal's structure, and relaxing or resizing it with learned potentials"}, "values": {"net_doping_per_cm3": [1e+18, 1e+19, 1e+20, 1e+21], "seebeck_coefficient_microvolt_per_K": {"300 K": [623, 425, 233, 72], "600 K": [701, 503, 306, 115], "900 K": [740, 542, 343, 148]}, "seebeck_coefficient_with_scattering_by_density_of_states_microvolt_per_K": {"300 K": [561, 363, 172, 28], "600 K": [650, 452, 256, 76], "900 K": [701, 502, 305, 116]}, "seebeck_coefficient_by_axis_microvolt_per_K": {"best conducting": {"300 K": [622, 425, 234, 80], "600 K": [706, 508, 311, 120], "900 K": [741, 542, 344, 146]}, "second": {"300 K": [625, 427, 234, 65], "600 K": [692, 494, 296, 101], "900 K": [726, 528, 329, 133]}, "third": {"300 K": [620, 422, 229, 65], "600 K": [706, 508, 311, 131], "900 K": [765, 567, 370, 181]}}, "conductivity_over_relaxation_time_1e18_per_ohm_m_s": {"300 K": [0.0084, 0.083, 0.79, 5.4], "600 K": [0.0054, 0.054, 0.52, 4.0], "900 K": [0.0038, 0.038, 0.38, 3.1]}, "conductivity_over_relaxation_time_by_axis_1e18_per_ohm_m_s": {"best conducting": {"300 K": [0.012, 0.12, 1.1, 8.0], "600 K": [0.0078, 0.078, 0.76, 6.0], "900 K": [0.0057, 0.056, 0.55, 4.6]}, "second": {"300 K": [0.0092, 0.092, 0.88, 6.1], "600 K": [0.0058, 0.058, 0.56, 4.1], "900 K": [0.0039, 0.039, 0.38, 3.0]}, "third": {"300 K": [0.0041, 0.041, 0.38, 2.3], "600 K": [0.0026, 0.026, 0.25, 1.9], "900 K": [0.002, 0.02, 0.19, 1.6]}}, "fermi_level_below_the_valence_band_top_eV": {"300 K": [-0.13, -0.07, 0.0, 0.1], "600 K": [-0.32, -0.2, -0.08, 0.07], "900 K": [-0.53, -0.35, -0.17, 0.03]}, "conductivity_mass_in_electron_masses": {"300 K": [3.4, 3.4, 3.6, 5.2], "600 K": [5.2, 5.2, 5.4, 7.0], "900 K": [7.3, 7.3, 7.5, 9.2]}, "seebeck_mass_in_electron_masses": {"300 K": [2.7, 2.7, 2.7, 2.5], "600 K": [2.5, 2.5, 2.5, 2.1], "900 K": [2.2, 2.2, 2.2, 2.0]}, "highest_power_factor_over_relaxation_time_1e10_W_per_m_K2_s": {"300 K": 4.9, "600 K": 6.9, "900 K": 7.3}, "doping_at_that_power_factor_per_cm3": {"300 K": 2e+20, "600 K": 4e+20, "900 K": 6e+20}, "seebeck_coefficient_at_that_power_factor_microvolt_per_K": {"300 K": 166, "600 K": 187, "900 K": 193}, "gap_of_these_bands_eV": 3.47}, "ground_state": {"method": "r²SCAN", "program": "dft", "energy_above_hull_meV_per_atom": 5, "magnetic_order": "none"}, "notes_on_the_results": {"notes": ["The bands have a gap of 3.47 eV, against a gap of 3.47 eV without spin–orbit coupling.", "Within 0.3 eV of their top, the valence bands have maxima at the zone-boundary point k = (0.5, 0, 0) (one valley). Here k is in the reciprocal axes of the conventional cell. Valleys with a barrier of under 15 meV between them count as one. Where two bands cross, the interpolation can make the crossing look like a valley.", "The sums count the calculated bands' states within 1.2 eV of the band edges, with BoltzTraP2's limit on the Fermi function's argument (fd._FD_XMAX) set to 60. For the second set, our script finds the mean squared velocity at each energy in bins of 0.005 meV, on up to eight randomly shifted k-meshes.", "BoltzTraP2 interpolated the bands from 674 k-points that symmetry leaves distinct, and misses further points near the edges by about 1 meV. The crystal's lattice planes lie up to 8.4 Å apart, so each k-point near a band edge was put on a line of 16 across the zone, at right angles to those planes. As a check, the sums were repeated with lines of half as many, and with a Fourier series that is smoother from one line to the next, each time with other random shifts. That changes the given tables of Seebeck coefficients and conductivities by 1% or less, with a coefficient's size taken as at least 86 μV/K and at most 500."]}, "run_times": {"this_property": ["r²SCAN+SOC single point with band energies, 2 runs (19 atoms, 36 k-points): 90 s (bands at 71 k-points) and 3.6 min (bands at 209 k-points) on 16 vCPUs (Intel Xeon).", "r²SCAN+SOC single point with band energies, 2 runs (19 atoms, 36 k-points, bands at 220 k-points): 3.7 to 5.8 min each on 16 vCPUs (Intel Xeon).", "BoltzTraP2, band interpolation and Boltzmann transport, 3 runs (19 atoms, 20 bands): from 30 s (338 irreducible k-points) to 37 s (674 irreducible k-points) on 4 vCPUs, summing to 1.7 min.", "BoltzTraP2, band interpolation and search for valleys (19 atoms, 20 bands, 240 irreducible k-points): 2 s on 4 vCPUs (AMD EPYC).", "Together these used 4.0 vCPU-hours."]}}